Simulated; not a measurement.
{"formula": "Y2RuSn2", "space_group": "C2/m", "property": "optical response and colour of a metal", "method": {"name": "r²SCAN", "program": "dft", "known_error": "In our tests on 21 metals, its reflectance near 633 nm missed the measured one by 4 percentage points in the median, but by 19 to 28 in copper, TiN and AuAl₂, and in an earlier test by 38 in VN."}, "notes": ["The spectrum is that of independent particles, without local fields or spin–orbit coupling. The free electrons' damping isn't calculated, but taken as 0.1 eV. The transitions between bands are smeared by 0.1 eV, and their lifetimes, which would smooth peaks and dips, are left out.", "A reflectance is a flat surface's at normal incidence, and the colour is that of its mirror reflection in daylight. They and ε are means over polarisations. The film is free-standing and has that mean ε, and the sunlight is AM1.5G. The sphere is far smaller than the wavelength, and a value for a range is a mean over photon energy.", "The lowest plasmon is taken as the first energy at which ε₁ rises through zero with an ε₂ under 2, or under 5 if that zero is sharp. The strongest peak of energy loss can lie far higher. Over 8 eV ε₁ often grazes zero, so the plasmon can be many eV wide, and another zero could have counted. Its energy hasn't been tested against measurement."], "caution": "The crystal's structure or ground state is in some doubt; see the notes after the results.", "values": {"unscreened_plasma_energy_of_free_electrons_eV": 2.74, "least_unscreened_plasma_energy_over_polarisations_eV": 1.71, "polarisation_of_plasmon_and_onset": "in the direction in which the crystal conducts best", "lowest_plasmon_eV": 14.56, "interband_onset_eV": null, "reflectance_percent": {"450 nm": 41, "550 nm": 46, "633 nm": 51, "650 nm": 50}, "permittivity_at_633_nm": {"ε1": 2.0, "ε2": 17}, "interband_ε2": {"0.5 eV": 34, "0.75 eV": 26, "1 eV": 28, "1.25 eV": 25, "1.5 eV": 22, "2 eV": 17, "3 eV": 12, "5 eV": 8.7}, "colour_CIELAB": {"L*": 74, "a*": 2, "b*": 5, "C*": 6}, "sunlight_absorbed_by_an_opaque_piece_percent": 49, "daylight_through_a_10_nm_film_percent": 31, "width_of_hyperbolic_range_eV": 0.0, "absorption_of_a_small_sphere_in_water_um2_per_um3": {"400 to 700 nm": 17, "700 to 1350 nm": 5.8}, "mean_interband_ε2_from_800_to_2500_nm": 26}, "structure": {"cell": {"a": 10.999, "b": 4.438, "c": 10.976, "beta": 115.44}, "sites": [["Y", "4i", 0.0007, 0, 0.1691], ["Y", "4i", 0.1861, 0, 0.6268], ["Ru", "4i", 0.2804, 0, 0.1694], ["Sn", "4i", 0.3424, 0, 0.9475], ["Sn", "4i", 0.4716, 0, 0.6175]], "relaxed_in": "r²SCAN", "starting_structure": "a calculated one from the Alexandria database"}, "ground_state": {"method": "r²SCAN", "program": "dft", "energy_above_hull_meV_per_atom": 15, "magnetic_order": "none"}, "notes_on_the_results": {"notes": ["The free electrons' plasma energy is 2.74 eV (3.9 along b, 2.1 at 4° from a and 1.7 nearly perpendicular to the ab plane). The plasmon is given for light polarised in the direction in which the crystal conducts best. That polarisation's ε₁ first rises through zero at 2.40 eV, but with an ε₂ of 10 that is too damped to count as a plasmon. The lowest zero that is sharp, or has little loss, is the plasmon at 14.56 eV.", "For light polarised in the direction in which the crystal conducts best, the ε₂ of the transitions between bands is already over 1 at 0.3 eV, the lowest energy that is looked at, so no onset is given. A clear window, in which it stays under 1 just above the plasmon, is looked for only where the plasmon lies under 5 eV.", "At 633 nm, by axis, ε is −1.8 + 15i along b, −1.5 + 20i at 3° from c and 9.3 + 17i nearly perpendicular to the bc plane. Depending on the polarisation, the reflectance runs from 45 to 55%, a contrast of 10 points.", "The absorption of a small sphere of it in water has no strong, clear peak between 0.5 and 5 eV, but rises to 51 μm² per μm³ by 5 eV. The sphere's plasmon needs ε₁ near −3.5 and a small ε₂.", "From 0.3 eV, the lowest energy that is looked at, to 2.39 eV, ε₁ is negative for one polarisation and positive for another, and that is the widest of several such stretches. But to count as hyperbolic it has to be larger in size than ε₂ in both, and no such range is 0.05 eV wide. Within that stretch it comes nearest at 0.59 eV, where ε is −24 + 36i along b and 21 + 31i at 3° from c.", "The remaining notes are on the crystal's structure and ground state.", "Learned potentials relaxed some other structures of this formula and put them higher, and DFT didn't calculate them, so one may still be lower."]}, "run_times": {"this_property": ["r²SCAN single point with independent-particle optics (10 atoms, 288 k-points, 98 empty bands, k·p interpolation between the k-points): 19 min on 16 vCPUs (AMD EPYC)."]}}